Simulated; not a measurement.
{"formula": "TiO2", "space_group": "P4_2/mnm", "property": "Seebeck coefficient against doping and temperature", "of": {"carriers": "holes"}, "method": {"name": "Boltzmann equation at a constant relaxation time, on r²SCAN's bands with spin–orbit coupling", "program": "The DFT code and BoltzTraP2 26.3.1", "known_error": "In our only tests with gaps over 1 eV in r²SCAN, on three oxides and TiCoSb, whose gaps reach 2.2 eV, it fell short of all 14 measured coefficients, typically by a third."}, "notes": ["BoltzTraP2 interpolated the bands from 403 k-points that symmetry leaves distinct, and misses further points near the edges by about 1 meV.", "Each mass is that of one parabolic band with as many holes and the same conductivity or Seebeck coefficient.", "The values without an axis are for grains of all orientations side by side.", "While one sign of carrier conducts, the coefficient depends on how the relaxation time changes with energy, and not on its length. The second set of values has scattering in proportion to the density of states, which in doped crystals missed measurements by more, nearly always falling short, and sometimes had the wrong sign.", "Doping only moves the Fermi level in the static crystal's bands, which is crude at 10²¹ per cm³. Phonon drag and polarons are left out, and whether the crystal can be so doped or so heated isn't calculated.", "The remaining notes are on the crystal's structure and ground state.", "A real form can lie above another if it is made at high pressure or temperature. DFT can also misrank two forms, as r²SCAN puts rutile above anatase, and hcp Co above bcc.", "The gap in r²SCAN is typically 20 to 30% too narrow, by our tests."], "caution": "Some of these results are doubtful; see the notes after them.", "values": {"net_doping_per_cm3": [1e+18, 1e+19, 1e+20, 1e+21], "seebeck_coefficient_microvolt_per_K": {"300 K": [602, 404, 210, 59], "600 K": [682, 484, 287, 110], "900 K": [731, 533, 336, 153]}, "seebeck_coefficient_with_scattering_by_density_of_states_microvolt_per_K": {"300 K": [564, 367, 180, 39], "600 K": [644, 446, 251, 77], "900 K": [687, 489, 292, 107]}, "seebeck_coefficient_by_axis_microvolt_per_K": {"a": {"300 K": [600, 402, 209, 58], "600 K": [680, 482, 286, 109], "900 K": [730, 532, 335, 152]}, "c": {"300 K": [606, 408, 214, 61], "600 K": [685, 487, 290, 113], "900 K": [735, 537, 340, 157]}}, "conductivity_over_relaxation_time_1e18_per_ohm_m_s": {"300 K": [0.013, 0.13, 1.3, 14], "600 K": [0.014, 0.14, 1.4, 14], "900 K": [0.014, 0.14, 1.4, 13]}, "conductivity_over_relaxation_time_by_axis_1e18_per_ohm_m_s": {"a": {"300 K": [0.015, 0.15, 1.5, 15], "600 K": [0.015, 0.15, 1.5, 15], "900 K": [0.015, 0.15, 1.5, 15]}, "c": {"300 K": [0.01, 0.1, 1.0, 11], "600 K": [0.011, 0.11, 1.1, 11], "900 K": [0.011, 0.11, 1.1, 11]}}, "fermi_level_below_the_valence_band_top_eV": {"300 K": [-0.12, -0.06, 0.01, 0.17], "600 K": [-0.28, -0.16, -0.04, 0.15], "900 K": [-0.47, -0.29, -0.11, 0.13]}, "conductivity_mass_in_electron_masses": {"300 K": [2.1, 2.1, 2.1, 2.0], "600 K": [2.1, 2.1, 2.1, 2.1], "900 K": [2.1, 2.1, 2.1, 2.1]}, "seebeck_mass_in_electron_masses": {"300 K": [2.3, 2.3, 2.3, 2.0], "600 K": [2.1, 2.1, 2.1, 2.0], "900 K": [2.1, 2.1, 2.1, 2.1]}, "highest_power_factor_over_relaxation_time_1e10_W_per_m_K2_s": {"300 K": 6.7, "600 K": 17, "900 K": 31}, "doping_at_that_power_factor_per_cm3": {"300 K": 3e+20, "600 K": 6e+20, "900 K": 1e+21}, "seebeck_coefficient_at_that_power_factor_microvolt_per_K": {"300 K": 140, "600 K": 143, "900 K": 153}, "gap_of_these_bands_eV": 2.22}, "structure": {"cell": {"a": 4.597, "c": 2.953}, "sites": [["Ti", "2a", 0, 0, 0], ["O", "4f", 0.3046, 0.3046, 0]], "relaxed_in": "r²SCAN", "starting_structure": "a measured one from the Crystallography Open Database"}, "ground_state": {"method": "r²SCAN", "program": "dft", "energy_above_hull_meV_per_atom": 14, "magnetic_order": "none"}, "notes_on_the_results": {"notes": ["The bands have a gap of 2.22 eV, against a gap of 2.22 eV without spin–orbit coupling.", "Within 0.3 eV of their top, the valence bands have maxima at Γ (one valley).", "The highest power factor is sought among the dopings of 10¹⁷ to 10²¹ per cm³ that give the coefficient the carriers' own sign, and leave the Fermi level within 0.5 eV of the gap. At 900 K it is still rising at one of those limits.", "The remaining notes are on the crystal's structure and ground state.", "The crystal lies 14 meV per atom above another structure of this formula, a measured one (COD 7206075) in space group I4_1/amd."]}, "run_times": {"this_property": ["r²SCAN+SOC single point with band energies (6 atoms, 144 k-points, bands at 74 k-points): 27 s on 4 vCPUs (Intel Xeon).", "r²SCAN+SOC single point with band energies, 2 runs (6 atoms, 144 k-points): 19 s (bands at 211 k-points) and 19 s (bands at 150 k-points) on 16 vCPUs (AMD EPYC).", "BoltzTraP2, band interpolation and Boltzmann transport (6 atoms, 9 bands, 403 irreducible k-points): 9 s on 4 vCPUs (AMD EPYC).", "BoltzTraP2, band interpolation and search for valleys (6 atoms, 9 bands, 403 irreducible k-points): 4 s on 4 vCPUs (AMD EPYC).", "Together these used 13 vCPU-minutes."]}}